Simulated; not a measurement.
{"formula": "SmVO3", "space_group": "P2_1/c", "property": "band gap", "method": {"name": "HSE06, without phonons or spin–orbit coupling", "program": "our DFT code", "known_error": "In our tests on seven magnetic oxides of Ti or V, HSE06's gap was 0.9 to 2.2 eV wider than the measured one."}, "notes": ["Real 4f levels can lie within the gap, and absorb light below it.", "Excitations within a partly filled d shell can absorb light far below this gap.", "Coordinates of k are in the reciprocal axes of the conventional cell.", "The remaining notes are on the crystal's structure and ground state.", "Sm is calculated as trivalent, with its 4f electrons held in the core, so their moment and levels are left out. Its PAW file is pslibrary's, regenerated with an added f projector that was set by agreement with VASP.", "Sm's empty 4f level may really lie below the conduction band, and narrow the gap.", "r²SCAN+U can choose the wrong magnetic order, or give one to a crystal that really has none.", "With a U, an order of the d orbitals can distort a crystal far more than it really does."], "values": {"band_gap_eV": 2.79, "gap_type": "direct", "valence_top_at": "zone-boundary point k = (0, 0.5, 0.5)", "conduction_bottom_at": "zone-boundary point k = (0, 0.5, 0.5)", "least_direct_gap_eV": 2.79, "sizes_of_the_largest_moments_within_atomic_spheres_μB": {"V": 1.5}}, "structure": {"cell": {"a": 7.611, "b": 5.384, "c": 5.682, "beta": 90.17}, "sites": [["Sm", "4e", 0.2499, 0.018, 0.4362], ["V", "2a", 0, 0, 0], ["V", "2b", 0.5, 0, 0], ["O", "4e", 0.0497, 0.2022, 0.6953], ["O", "4e", 0.2502, 0.5965, 0.5288], ["O", "4e", 0.4483, 0.1925, 0.7068]], "relaxed_in": "r²SCAN+U (U = 1 eV on V)", "starting_structure": "a calculated one from the Materials Project"}, "ground_state": {"method": "r²SCAN+U", "program": "our DFT code", "energy_above_hull_meV_per_atom": 0, "band_gap_eV": 1.38, "magnetic_order_without_4f_moments": "antiferromagnetic"}, "notes_on_the_results": {"notes": ["The remaining notes are on the crystal's structure and ground state.", "The crystal's structure is within 0.1 Å of space group Pnma.", "The crystal's relaxation began in space group Pnma with 20 atoms in the primitive cell, and didn't keep that symmetry."]}, "run_times": {"this_property": ["Our DFT code, HSE06 single point with band energies, 2 runs (20 atoms, 36 k-points, bands at 7 k-points, spin-polarised): 20 min each on 16 vCPUs (Intel Xeon).", "Our DFT code, PBEsol+U single point, 2 runs (20 atoms, 12 k-points, spin-polarised): 7 to 19 s each on 16 vCPUs (Intel Xeon).", "Our DFT code, PBEsol+U search for the lowest filling of the orbitals (20 atoms, 12 k-points, spin-polarised, light settings): 64 s on 16 vCPUs (Intel Xeon).", "Together these used 11 vCPU-hours."]}}